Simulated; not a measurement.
{"formula": "BaFeCr2O8", "space_group": "P-1", "property": "band gap and magnetic moments under pressure", "method": {"name": "r²SCAN+U (U = 2.5 eV on Fe and 1 eV on Cr), from cells of slightly less and more volume with the shape and atoms relaxed, at 0 K", "program": "dft", "known_error": "In our tests of r²SCAN on nine mostly stiff crystals without moments, the gap's dE/d ln V was on average 1.0 eV from the measured one and its dE/dP 7 meV per GPa, though a soft crystal's error per GPa can be many times that, and those tests say nothing of a magnet's slopes."}, "notes": ["The remaining notes are on the crystal's structure and ground state.", "In our tests on oxides, the gap in r²SCAN with a U missed measured ones by 0.5 eV on average, and was about as often too wide as too narrow.", "r²SCAN+U can choose the wrong magnetic order, or give one to a crystal that really has none.", "With a U, an order of the d orbitals can distort a crystal far more than it really does."], "caution": "Some of these results are doubtful; see the notes after them.", "values": {"gap_slope_with_pressure_meV_per_GPa": null, "gap_slope_with_log_volume_eV": null, "least_direct_gap_slope_with_log_volume_eV": 0.57, "log_moment_slope_with_log_volume": -0.07, "hydrostatic_bulk_modulus_GPa": 17.5}, "structure": {"cell": {"a": 5.348, "b": 5.36, "c": 7.268, "alpha": 89.33, "beta": 89.89, "gamma": 60.19}, "sites": [["Ba", "1a", 0, 0, 0], ["Fe", "1b", 0, 0, 0.5], ["Cr", "2i", 0.3316, 0.3373, 0.747], ["O", "2i", 0.1033, 0.2374, 0.6767], ["O", "2i", 0.2294, 0.6699, 0.6789], ["O", "2i", 0.3335, 0.3301, 0.9716], ["O", "2i", 0.3407, 0.8882, 0.3227]], "relaxed_in": "r²SCAN+U (U = 2.5 eV on Fe and 1 eV on Cr)", "starting_structure": "a calculated one from the Alexandria database"}, "ground_state": {"method": "r²SCAN+U", "program": "dft", "energy_above_hull_meV_per_atom": 56, "band_gap_eV": 1.07, "magnetic_order": "antiferromagnetic", "kind_of_order_is_decided_in_this_method": false}, "notes_on_the_results": {"notes": ["With 2% less and more volume (steps of 0.02 in ln V), and the shape and atoms relaxed, in the same magnetic order, the pressure changes by +0.39 and −0.31 GPa, which is a bulk modulus of 17.5 GPa. Each 1% of volume changes a by 0.53%, b by 0.53% and c by −0.07%, and the angles too.", "The r²SCAN+U gap changes by −11 meV when squeezed and by −3 meV when stretched. Those make no single slope, as the bottom of the conduction bands moves to another k-point when stretched. The squeezed side alone gives a dE/d ln V of 0.56 eV and the stretched side −0.14, and neither counts as a result.", "The least direct gap changes by −14 meV when squeezed and by +9 meV when stretched, so its dE/d ln V is 0.57 eV and its dE/dP is −32.8 meV per GPa.", "The integral of the spin density's size, which is 0.34 μB per atom, changes by +0.11% when squeezed and by −0.18% when stretched, so d ln m/d ln V is −0.07.", "A slope of under 1 eV in the volume is within the method's error, so even its sign is unsure.", "The remaining notes are on the crystal's structure and ground state.", "The crystal's relaxation began in space group P-3m1 with 12 atoms in the primitive cell, and didn't keep that symmetry."]}, "run_times": {"this_property": ["r²SCAN+U relaxation in a fixed cell, 9 runs (24 atoms, 112 k-points, spin-polarised): from 43 s (1 step) to 3.7 min (6 steps) on 16 vCPUs, summing to 20 min.", "r²SCAN+U single point with band energies, 3 runs (24 atoms, 112 k-points, bands at 42 k-points, spin-polarised): 27 to 73 s each on 16 vCPUs (Intel Xeon), summing to 2.2 min.", "Together these used 5.8 vCPU-hours."]}}